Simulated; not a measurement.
{"formula": "SrY2In2", "space_group": "P4/mbm", "property": "magnetic moments under pressure", "method": {"name": "r²SCAN, from cells of slightly less and more volume with the shape and atoms relaxed, at 0 K", "program": "dft", "known_error": "In our tests of r²SCAN on three strongly magnetic metals, the net moment's fall with pressure was within 12% of the measured one in two of them, but three times too small in YFe₂, and in 29 crystals whose d ln m/d ln V was 1 or more, another meta-GGA found no magnetic order in half, and typically differed by a factor of two in the rest."}, "notes": ["The remaining notes are on the crystal's structure and ground state.", "r²SCAN can give a metal moments that are too large, or that the real one lacks, and can choose the wrong order."], "caution": "The crystal's structure or ground state is in some doubt; see the notes after the results.", "values": {"log_moment_slope_with_log_volume": 0.53, "hydrostatic_bulk_modulus_GPa": 46.5}, "structure": {"cell": {"a": 8.789, "c": 4.009}, "sites": [["Sr", "2a", 0, 0, 0], ["Y", "4h", 0.1728, 0.6728, 0.5], ["In", "4g", 0.3777, 0.8777, 0]], "relaxed_in": "r²SCAN", "starting_structure": "a calculated one from the Alexandria database"}, "ground_state": {"method": "r²SCAN", "program": "dft", "energy_above_hull_meV_per_atom": 110, "magnetic_order": "ferromagnetic", "kind_of_order_is_decided_in_this_method": false}, "notes_on_the_results": {"notes": ["With 2% less and more volume (steps of 0.02 in ln V), and the shape and atoms relaxed, in the same magnetic order, the pressure changes by +0.97 and −0.89 GPa, which is a bulk modulus of 46.5 GPa. Each 1% of volume changes a by 0.30% and c by 0.39%.", "The integral of the spin density's size, which is 0.28 μB per atom, changes by −1.04% when squeezed and by +1.08% when stretched, so d ln m/d ln V is 0.53. The net moment changes by −0.011 and +0.012 μB per formula unit.", "The remaining notes are on the crystal's structure and ground state.", "The magnetic order is undecided, since a rougher run with opposed spins, which are slight within the atomic spheres, ended near or below parallel spins and wasn't followed up."]}, "run_times": {"this_property": ["r²SCAN relaxation in a fixed cell, 5 runs (10 atoms, 300 k-points, spin-polarised): from 25 s to 35 s (both of those: 3 steps) on 16 vCPUs (Intel Xeon), summing to 2.5 min."]}}